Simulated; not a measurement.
{"formula": "(NH4)2HAsO4", "space_group": "P2_1/c", "property": "band gap", "method": {"name": "HSE06, without phonons or spin–orbit coupling, but for the values that name the coupling", "program": "dft", "known_error": "In our tests on crystals of molecules or rare-gas atoms, HSE06's gap was 2 to 4.6 eV narrower than our G₀W₀'s and 3.8 narrower than one measured band gap, though 0.3 above one edge of absorption."}, "structure": {"cell": {"a": 10.895, "b": 6.826, "c": 7.955, "beta": 109.17}, "sites": [["N", "4e", 0.0499, 0.1148, 0.2074], ["N", "4e", 0.3772, 0.1159, 0.1547], ["H", "4e", 0.0014, 0.1201, 0.2995], ["H", "4e", 0.0166, 0.6632, 0.4119], ["H", "4e", 0.0841, -0.0237, 0.1949], ["H", "4e", 0.1259, 0.2162, 0.2445], ["H", "4e", 0.3277, 0.6197, 0.9425], ["H", "4e", 0.3238, 0.1094, 0.0194], ["H", "4e", 0.333, 0.2142, 0.2154], ["H", "4e", 0.3809, -0.0216, 0.2114], ["H", "4e", 0.4707, 0.1646, 0.1684], ["As", "4e", 0.2523, 0.6036, 0.1845], ["O", "4e", 0.1136, 0.7313, 0.108], ["O", "4e", 0.2375, 0.1008, 0.7929], ["O", "4e", 0.2976, 0.5141, 0.0088], ["O", "4e", 0.3742, 0.7544, 0.8121]], "relaxed_in": "r²SCAN+rVV10", "starting_structure": "a measured one from the Crystallography Open Database"}, "values": {"band_gap_eV": 6.1, "gap_type": "direct", "valence_top_at": "Γ", "conduction_bottom_at": "Γ", "least_direct_gap_eV": 6.1, "band_gap_with_spin_orbit_eV": 6.1}, "ground_state": {"method": "r²SCAN+rVV10", "program": "dft", "energy_above_hull_meV_per_atom": 8, "band_gap_eV": 4.77, "magnetic_order": "none"}, "notes_on_the_results": {"notes": ["Spin–orbit coupling doesn't change the gap in r²SCAN on this structure, and so is taken not to change HSE06's."]}, "run_times": {"this_property": ["HSE06 single point with band energies (64 atoms, 12 k-points, bands at 6 k-points): 73 s on 16 vCPUs (Intel Xeon).", "r²SCAN single point, 2 runs (64 atoms): 8 s (18 k-points) and 13 s (72 k-points) on 16 vCPUs (Intel Xeon).", "r²SCAN single point with band energies, 2 runs (64 atoms, 18 k-points): 12 s (bands at 5 k-points) and 26 s (bands at 55 k-points) on 16 vCPUs (Intel Xeon).", "r²SCAN+SOC single point with band energies (64 atoms, 18 k-points, with a search for the band edges over many further k-points): 53 s on 16 vCPUs (Intel Xeon).", "Together these used 49 vCPU-minutes.", "Of these, the runs added for a study of the band edges with spin–orbit coupling (methods run: r²SCAN, r²SCAN+SOC) used 30 vCPU-minutes.", "A calculation may also rest on runs that weren't added for it."]}}